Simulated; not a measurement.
{"formula": "Hf2MoAl", "space_group": "Fm-3m", "property": "orbital make-up of the electronic states", "method": {"name": "r²SCAN, with Löwdin's projections of the states", "program": "our DFT code", "known_error": "In our tests on 61 crystals, our DFT code and VASP agreed within 0.05 eV on a centre and 1 point on a share nine times in ten, but another choice of orbitals often changes a share by 10 to 60% of itself, and typically moves a centre by 0.1 eV, or by 0.3 for an early metal's d and 0.7 for a metal's p."}, "notes": ["Our DFT code projects the states on free atoms' orbitals, made orthogonal by Löwdin's method, and our own script averages over energy, so counts and shares are approximate.", "A shell's centre is the mean energy of the middle 80% of its filled states, over all its element's atoms, and its marks are the means around their 10% and 90% points. Its count includes its share of the bonds, so a formally empty shell has one too.", "Energies are from the Fermi level, and states are counted down to −17 eV. A shell may have gaps between its marks, so its centre is a mean and needn't be a level. Weight in a distant band can pull a mark far out, and the centre too.", "Densities of states are of both spins, and are converged to about 5%, except beside narrow peaks and in dips. Those at the Fermi level are averaged over about 0.1 eV, so beside a steep edge they take in its tail.", "The rest of the states lies in shells that aren't named, such as most elements' outer s, or in no orbital, as between the atoms. Most metals' empty p shells aren't projected on, so their neighbours' counts and shares take in part of that weight.", "These states are calculated without spin–orbit coupling, which would split Hf 5d."], "values": {"filled_shells": {"Hf 5d": {"electrons_per_atom": 3.0, "centre_eV": -1.95, "lower_mark_eV": -4.5, "upper_mark_eV": -0.5}, "Mo 4d": {"electrons_per_atom": 5.5, "centre_eV": -1.54, "lower_mark_eV": -3.5, "upper_mark_eV": -0.6}, "Al 3p": {"electrons_per_atom": 2.4, "centre_eV": -2.58, "lower_mark_eV": -4.7, "upper_mark_eV": -0.6}}, "states_at_the_fermi_level_per_eV_per_atom": 0.56, "mean_states_per_eV_per_atom_in_ranges_from_the_fermi_level": {"−1.5 to 0 eV": 1.13, "−0.3 to 0 eV": 0.57, "0 to 0.3 eV": 0.44, "0 to 1.5 eV": 0.55}, "shares_at_the_fermi_level_percent": {"Hf 5d": 66, "Mo 4d": 16, "Al 3p": 7, "the rest": 10}, "states_at_the_fermi_level_per_eV_per_atom_of_its_element": {"Hf 5d": 0.74, "Mo 4d": 0.36, "Al 3p": 0.17}}, "structure": {"cell": {"a": 6.665}, "sites": [["Hf", "8c", 0.25, 0.25, 0.25], ["Mo", "4a", 0, 0, 0], ["Al", "4b", 0.5, 0.5, 0.5]], "relaxed_in": "r²SCAN", "starting_structure": "a calculated one from the Alexandria database"}, "ground_state": {"method": "r²SCAN", "program": "our DFT code", "energy_above_hull_meV_per_atom": 45, "magnetic_order": "none"}, "notes_on_the_results": {"notes": ["Within 1.5 eV of the Fermi level the density of states, per eV and atom and averaged over about 0.1 eV, is highest (2.21) at −1.25 eV. It stays above half of that from −1.43 to −0.68 eV. Within 1.5 eV of the Fermi level it is lowest (0.25) at +0.70 eV.", "The remaining notes are on the crystal's structure and ground state.", "The crystal lies 45 meV per atom above another structure of this formula, one from OQMD in space group P4/mmm."]}, "run_times": {"this_property": ["Our DFT code, r²SCAN single point with density of states (4 atoms, 9×9×9 k-mesh, 17×17×17 k-mesh for the density of states): 23 s on 4 vCPUs (Intel Xeon)."]}}